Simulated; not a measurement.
{"formula": "La7Pt4Au", "space_group": "Cm", "property": "Mössbauer parameters", "of": {"nucleus": "197Au"}, "method": {"name": "r²SCAN", "program": "dft", "known_error": "Those of linear gold(I) were 11 to 38% too small, and those of square-planar gold(III) up to 1.9 mm/s off, most of all where the measured one is near zero."}, "notes": ["Spin–orbit coupling is left out, which can move the gradients at and beside Pt and Au. In our tests it moved some heavy elements' by next to nothing, and Bi's in Bi₂Se₃ by over half.", "The line was fitted to shifts from −1.47 to +2.45 mm/s, so one outside that range may be further off."], "values": {"sites": {"Au": {"isomer_shift_mm_per_s": null, "quadrupole_splitting_mm_per_s": -1.45, "Vzz_1e21_V_per_m2": -13.5, "asymmetry": 0.25, "Vzz_axis": "towards a neighbouring La"}}}, "structure": {"cell": {"a": 14.132, "b": 4.113, "c": 12.815, "beta": 103.29}, "sites": [["La", "2a", 0, 0, 0], ["La", "2a", 0.0881, 0, 0.5749], ["La", "2a", 0.2912, 0, 0.4328], ["La", "2a", 0.3914, 0, 0.7351], ["La", "2a", 0.5469, 0, 0.2788], ["La", "2a", 0.7012, 0, 0.8368], ["La", "2a", 0.7814, 0, 0.1388], ["Pt", "2a", 0.0462, 0, 0.7877], ["Pt", "2a", 0.1608, 0, 0.2075], ["Pt", "2a", 0.347, 0, 0.9661], ["Pt", "2a", 0.7419, 0, 0.6059], ["Au", "2a", 0.9251, 0, 0.366]], "relaxed_in": "r²SCAN", "starting_structure": "a calculated one from the Alexandria database"}, "ground_state": {"method": "r²SCAN", "program": "dft", "energy_above_hull_meV_per_atom": 45, "magnetic_order": "none"}, "notes_on_the_results": {"notes": ["The parameters are for atoms at rest. Velocities are for the γ ray of 77.3 keV. The splitting has the sign of eQVzz, for the ground level's tabulated quadrupole moment Q of +547 mb (Stone, IAEA, INDC(NDS)-0833, 2021).", "At Au the isomer shift comes out as +9.09 mm/s.", "By Löwdin's projections in the DFT code, Au's d orbitals hold 9.55 electrons, and dxy + dx²−y² − (dxz + dyz)/2 − dz² is 0.00, with z along the axis of Vzz. These counts move charge from anions to cations, so they compare only between sites with like neighbours, and to about 0.03 electron. A positive imbalance makes Vzz more positive, but uneven p orbitals, which aren't counted, often outweigh it.", "The isomer shift is against a source in Pt, from the density at the nucleus by a straight line that is fitted to the measured shifts of 12 sites. It misses those by nearly a fifth of their range, so the shift isn't given as a value."]}, "run_times": {"this_property": ["r²SCAN single point with electric field gradients (12 atoms, 540 k-points): 64 s on 16 vCPUs (Intel Xeon).", "r²SCAN single point with electric field gradients on a coarser k-mesh as a check (12 atoms, 240 k-points): 73 s on 4 vCPUs (Intel Xeon).", "r²SCAN single point (12 atoms, 240 k-points): 61 s on 16 vCPUs (Intel Xeon).", "Together these used 38 vCPU-minutes."]}}